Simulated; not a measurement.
{"material": "ZrO2 with La on 12.5% of the cation sites and compensating vacancies on 3.12% of the O sites, with the dopants in quasi-random arrangement 3, stress-free", "wanted": "its permittivity, stiffness and piezoelectric constants", "series": ["ZrO2 with 4 La on cation sites and 2 anion vacancies, in a cell of 32 formula units, stress-free: the dopants' arrangement changes", "ZrO2 with 4 X on cation sites and 2 anion vacancies, in a cell of 32 formula units, with the dopants in quasi-random arrangement 3, stress-free: the element X changes", "ZrO2 with 2n La on cation sites and n anion vacancies, in a cell of 32 formula units, with the dopants in quasi-random arrangement 3, stress-free: the number n changes"], "method": "Plane-wave PAW DFT in our DFT code, at 0 K, in a neutral periodic cell of 32 formula units, Zr28La4O62, with a smooth cutoff centred at 570 eV (510 in HSE06). Structures were searched with the learned potential PET-MAD, and relaxed on the forces of r²SCAN+rVV10. The cations are in one fixed quasi-random arrangement. Vacancies and guest anions are on the lowest sites that a search of each stress-free phase found. The search for the tetragonal phase leans against forms in which Hf and Zr lose their eighth bond, so such a form can lie lower. The cell's edges are relaxed and its angles held, but for the monoclinic one. Values in r²SCAN, PBEsol, LDA and HSE06 are each relaxed again in that functional, on its own lattice. Gaps are between the last filled and the first empty level on four k-points that include Γ, after a search for lower electronic states. Optical permittivities and Born charges are by perturbation theory, on k-points that our DFT code refines. The ions' harmonic response, the stiffness and the Berry phases are by finite differences on the k-point (¼, ¼, ¼), and in HSE06 on those four points.", "definitions": "Permittivities are relative and at fixed strain, stiffnesses are at fixed field, and piezoelectric constants are the proper ones. All are those of one domain, with no part from moving walls, hopping defects or a change of phase. Axes 1, 2 and 3 are x, y and z, which lie along or near each cell's a, b and c. In the polar phase a is the long axis, and c points along the polarisation as counted from the fluorite structure. The tetragonal phase has a cell like the fluorite's, and its fourfold axis is that of its largest shift, which is usually a. d33f is along c, with the plane across it clamped. A mean is a third of the trace. The effective polar frequency is that at which one vibration with all the Born charges' strength would give the ions' part of the permittivity. The shifts are means along axis 3, for a field or a strain along it, and linearity is tested only there. Coordinations are Hoppe's effective ones.", "known_errors": ["Mean errors of r²SCAN+rVV10 against measurements at room temperature, with marks that were set beforehand: monoclinic and polar fluorites' static permittivity, 17% on 4 values (mark 25%); bulk yttria-stabilised zirconia's static permittivity, 21% on 4 values (mark 20%) and 44% on 1 change with doping, which misses; doped tetragonal and cubic films' static permittivity, 41% on 6 values (mark 25%), which misses; yttria-stabilised zirconia's optical permittivity, 9% on 1 value (mark 10%).", "For HfO2 and its alloys alone, the sizes were off by these amounts: static permittivity −31 to +145% (8 values).", "For ZrO2 and its alloys alone, the sizes were off by these amounts: static permittivity −11 to +27% (6 values); optical permittivity +9% (1 value).", "Laboratories differ by up to about half on these permittivities. Stiffnesses, piezoelectric constants, strained films and uncompensated vacancies weren't checked against measurements.", "Against denser k-meshes, in one or two doped cells, the semilocal permittivities, stiffnesses and e33 moved by 0.2% at most, and the shears' e by under 2%, but the one k-point splits tetragonal HfO2's two equal principal values by up to 6%.", "In 16 polar cells VASP, along our DFT code's patterns of shifts, differed on average by 2.9% in the ions' part of ε33, 3.7% in e33 and 0.6% in C33.", "In 3 doped hafnias, the standard deviation between two or three quasi-random arrangements was 0 to 2% in the monoclinic phase's mean static permittivity, 1 to 5% in the polar one's, 18 to 39% in the tetragonal one's and 7 to 43% in e33.", "In 5 doped zirconias, the standard deviation between two or three quasi-random arrangements was 0 to 1% in the monoclinic phase's mean static permittivity, 1 to 10% in the polar one's, 2 to 7% in the tetragonal one's and 3 to 32% in e33."], "doubts": ["Some of these results are doubtful; see the notes after them."], "phases": {"polar orthorhombic (Pca2₁)": {"mean_static_permittivity": {"r²SCAN+rVV10": 27.1, "r²SCAN": 27.6, "PBEsol": 28.5, "LDA": 27.9, "HSE06": 26.8}, "static_permittivity_11_22_33": {"r²SCAN+rVV10": [23.4, 27.1, 30.7], "r²SCAN": [23.7, 28.5, 30.6], "PBEsol": [24.6, 29.2, 31.6], "LDA": [24.7, 27.1, 31.9], "HSE06": [23.0, 27.8, 29.5]}, "mean_optical_permittivity": {"r²SCAN+rVV10": 4.94, "r²SCAN": 4.9, "PBEsol": 5.38, "LDA": 5.38, "HSE06": 4.56}, "e33_C_per_m2": {"r²SCAN+rVV10": -1.35, "r²SCAN": -1.34, "PBEsol": -1.29, "HSE06": -1.31}, "e31_C_per_m2": {"r²SCAN+rVV10": -0.61, "r²SCAN": -1.18, "PBEsol": -0.58, "LDA": 0.54, "HSE06": -1.41}, "e32_C_per_m2": {"r²SCAN+rVV10": -1.56, "r²SCAN": -1.64, "PBEsol": -1.47, "LDA": -1.1, "HSE06": -1.66}, "e15_C_per_m2": {"r²SCAN+rVV10": -0.09, "r²SCAN": -0.23, "PBEsol": -0.09, "LDA": 0.29, "HSE06": -0.3}, "e24_C_per_m2": {"r²SCAN+rVV10": 0.51, "r²SCAN": 0.5, "PBEsol": 0.58, "LDA": 0.6, "HSE06": 0.42}, "d33_pm_per_V": {"r²SCAN+rVV10": -3.5, "r²SCAN": -2.6, "PBEsol": -3.2, "LDA": -3.4, "HSE06": -2.1}, "d31_pm_per_V": {"r²SCAN+rVV10": 0.8, "r²SCAN": -1.9, "PBEsol": 0.8, "LDA": 6.6, "HSE06": -3.2}, "d32_pm_per_V": {"r²SCAN+rVV10": -4.5, "r²SCAN": -4.0, "PBEsol": -4.2, "LDA": -5.1, "HSE06": -3.7}, "d15_pm_per_V": {"r²SCAN+rVV10": -1.7, "r²SCAN": -4.3, "PBEsol": -1.7, "LDA": 6.9, "HSE06": -5.8}, "d24_pm_per_V": {"r²SCAN+rVV10": 6.9, "r²SCAN": 6.7, "PBEsol": 8.4, "LDA": 8.3, "HSE06": 5.4}, "d33f_pm_per_V": {"r²SCAN+rVV10": -4.68, "r²SCAN": -4.4, "PBEsol": -4.42, "LDA": -3.36, "HSE06": -4.07}, "C11_C22_C33_GPa": {"r²SCAN+rVV10": [282, 319, 309], "r²SCAN": [277, 314, 318], "PBEsol": [277, 312, 307], "LDA": [270, 333, 299], "HSE06": [274, 323, 335]}, "C23_C13_C12_GPa": {"r²SCAN+rVV10": [102, 87, 120], "r²SCAN": [104, 87, 112], "PBEsol": [104, 91, 119], "LDA": [101, 79, 122], "HSE06": [108, 85, 109]}, "C44_C55_C66_GPa": {"r²SCAN+rVV10": [73, 60, 87], "r²SCAN": [72, 58, 85], "PBEsol": [69, 57, 83], "LDA": [73, 55, 89], "HSE06": [73, 56, 85]}, "Hill_bulk_and_shear_moduli_GPa": {"r²SCAN+rVV10": [168, 82], "r²SCAN": [167, 81], "PBEsol": [168, 78], "LDA": [164, 79], "HSE06": [169, 81]}, "gap_eV": {"r²SCAN+rVV10": 4.1, "r²SCAN": 4.13, "PBEsol": 3.62, "LDA": 3.61, "HSE06": 5.23}, "lattice_constants_A": {"r²SCAN+rVV10": [5.31, 5.14, 5.17], "r²SCAN": [5.33, 5.154, 5.187], "PBEsol": [5.293, 5.129, 5.159], "LDA": [5.236, 5.095, 5.115], "HSE06": [5.315, 5.141, 5.174]}, "what_explains_them_in_r²SCAN+rVV10": {"volume_per_cation_site_A3": 35.28, "density_g_per_cm3": 6.033, "by_element": {"La": {"coordination": 7.0, "bond_A": 2.413, "bader_charge_e": 2.15, "mean_born_charge_e": 4.28, "shift_against_O_pm_per_MV_per_cm": 1.25, "shift_against_O_pm_per_percent_of_strain": -1.41}, "Zr": {"coordination": 6.4, "bond_A": 2.142, "bader_charge_e": 2.67, "mean_born_charge_e": 5.31, "shift_against_O_pm_per_MV_per_cm": 1.13, "shift_against_O_pm_per_percent_of_strain": -0.93}, "O": {"coordination": 3.2, "bond_A": 2.155, "bader_charge_e": -1.35, "mean_born_charge_e": -2.68}}, "largest_shear_stress_that_the_held_shape_leaves_GPa": 1.7, "anions'_mean_polar_shift_A": 0.239, "vacancies'_and_guest_anions'_sites": [{"what": "anion vacancy", "bonded_sites": ["Zr", "Zr", "Zr"], "nearest_dopant_A": 3.5, "nearest_vacancy_A": 3.0}, {"what": "anion vacancy", "bonded_sites": ["Zr", "Zr", "Zr"], "nearest_dopant_A": 4.3, "nearest_vacancy_A": 3.0}], "effective_polar_frequency_per_cm": 278, "ions'_part_of_the_permittivity_33": {"linear": 25.7, "between fields of ±1 MV/cm": 25.8}, "with_the_ions_clamped": {"e33_C_per_m2": 0.49, "C33_GPa": 392}, "ions'_part_of_e33_C_per_m2": {"linear": -1.85, "between strains of ±0.5%": -1.83}}}, "tetragonal (P4₂/nmc)": {"mean_static_permittivity": {"r²SCAN+rVV10": 33.2, "r²SCAN": 33.6, "PBEsol": 74.1, "LDA": 33.4, "HSE06": 32.4}, "static_permittivity's_principal_values": {"r²SCAN+rVV10": [27.8, 33.4, 38.6], "r²SCAN": [28.0, 34.6, 38.4], "PBEsol": [30.7, 34.6, 156.9], "LDA": [27.1, 33.3, 39.8], "HSE06": [26.9, 32.7, 37.4]}, "mean_optical_permittivity": {"r²SCAN+rVV10": 4.98, "r²SCAN": 4.96, "PBEsol": 5.43, "LDA": 5.42, "HSE06": 4.62}, "Hill_bulk_and_shear_moduli_GPa": {"r²SCAN+rVV10": [205, 80]}, "gap_eV": {"r²SCAN+rVV10": 4.3, "r²SCAN": 4.3, "PBEsol": 3.81, "LDA": 3.88, "HSE06": 5.46}, "lattice_constants_A": {"r²SCAN+rVV10": [5.18, 5.18, 5.193], "r²SCAN": [5.191, 5.191, 5.212], "PBEsol": [5.164, 5.164, 5.177], "LDA": [5.126, 5.126, 5.128], "HSE06": [5.173, 5.173, 5.195]}, "share_of_Hf_and_Zr_with_eight_bonds_of_those_that_vacancies_allow": {"r²SCAN+rVV10": 0.19, "r²SCAN": 0.19, "PBEsol": 0.38, "LDA": 0.38, "HSE06": 0.19}, "what_explains_them_in_r²SCAN+rVV10": {"volume_per_cation_site_A3": 34.84, "density_g_per_cm3": 6.11, "by_element": {"La": {"coordination": 7.7, "bond_A": 2.449, "bader_charge_e": 2.15, "mean_born_charge_e": 4.25, "shift_against_O_pm_per_MV_per_cm": 0.92}, "Zr": {"coordination": 6.7, "bond_A": 2.153, "bader_charge_e": 2.69, "mean_born_charge_e": 5.39, "shift_against_O_pm_per_MV_per_cm": 0.94}, "O": {"coordination": 3.4, "bond_A": 2.169, "bader_charge_e": -1.35, "mean_born_charge_e": -2.71}}, "largest_shear_stress_that_the_held_shape_leaves_GPa": 1.3, "anions'_mean_tetragonal_shift_along_a_b_c_A": [0.01, 0.01, 0.16], "vacancies'_and_guest_anions'_sites": [{"what": "anion vacancy", "bonded_sites": ["Zr", "Zr", "Zr", "Zr"], "nearest_dopant_A": 4.2, "nearest_vacancy_A": 6.4}, {"what": "anion vacancy", "bonded_sites": ["Zr", "Zr", "Zr", "Zr"], "nearest_dopant_A": 4.2, "nearest_vacancy_A": 6.4}], "effective_polar_frequency_per_cm": 249, "ions'_part_of_the_permittivity_33": {"linear": 23.1, "between fields of ±1 MV/cm": 23.1}}}, "monoclinic (P2₁/c)": {"mean_static_permittivity": {"r²SCAN+rVV10": 21.9, "r²SCAN": 23.1, "PBEsol": 23.2, "LDA": 21.4, "HSE06": 22.0}, "static_permittivity's_principal_values": {"r²SCAN+rVV10": [18.8, 23.2, 23.6], "r²SCAN": [19.8, 24.2, 25.2], "PBEsol": [20.0, 24.5, 25.1], "LDA": [18.5, 22.7, 22.9], "HSE06": [18.8, 22.9, 24.4]}, "mean_optical_permittivity": {"r²SCAN+rVV10": 4.85, "r²SCAN": 4.8, "PBEsol": 5.25, "LDA": 5.26, "HSE06": 4.45}, "Hill_bulk_and_shear_moduli_GPa": {"r²SCAN+rVV10": [148, 81]}, "gap_eV": {"r²SCAN+rVV10": 3.86, "r²SCAN": 3.87, "PBEsol": 3.39, "LDA": 3.37, "HSE06": 4.99}, "lattice_constants_A": {"r²SCAN+rVV10": [5.312, 5.174, 5.282], "r²SCAN": [5.354, 5.202, 5.282], "PBEsol": [5.318, 5.177, 5.262], "LDA": [5.256, 5.132, 5.229], "HSE06": [5.356, 5.201, 5.253]}, "what_explains_them_in_r²SCAN+rVV10": {"angles_deg": [90.0, 90.0, 97.3], "volume_per_cation_site_A3": 36.0, "density_g_per_cm3": 5.913, "by_element": {"La": {"coordination": 6.2, "bond_A": 2.385, "bader_charge_e": 2.13, "mean_born_charge_e": 4.29, "shift_against_O_pm_per_MV_per_cm": 0.86}, "Zr": {"coordination": 6.5, "bond_A": 2.141, "bader_charge_e": 2.67, "mean_born_charge_e": 5.27, "shift_against_O_pm_per_MV_per_cm": 0.68}, "O": {"bond_A": 2.153, "bader_charge_e": -1.34}}, "vacancies'_and_guest_anions'_sites": [{"what": "anion vacancy", "bonded_sites": ["La", "La", "Zr"], "nearest_dopant_A": 2.0, "nearest_vacancy_A": 8.7}, {"what": "anion vacancy", "bonded_sites": ["La", "Zr", "Zr"], "nearest_dopant_A": 2.1, "nearest_vacancy_A": 8.7}], "effective_polar_frequency_per_cm": 315, "ions'_part_of_the_permittivity_33": {"linear": 18.5, "between fields of ±1 MV/cm": 18.5}}}}, "changes": {"from": "ZrO2 with La on 12.5% of the cation sites and compensating vacancies on 3.12% of the O sites, stress-free", "the polar phase's mean static permittivity": {"methods_agree_on_the_sign": "yes", "note": "In at least one method the other case's polar cell is far from its pure phase."}, "the polar phase's e33, in C/m²": {"LDA": -0.8, "HSE06": -0.8, "methods_agree_on_the_sign": "yes", "note": "In at least one method the other case's polar cell is far from its pure phase."}, "the polar phase's d33 with its plane clamped, in pm/V": {"r²SCAN": -3.0, "methods_agree_on_the_sign": "yes", "note": "In at least one method the other case's polar cell is far from its pure phase."}, "the tetragonal phase's mean static permittivity": {"r²SCAN+rVV10": -7.5, "r²SCAN": -9.5, "PBEsol": 31.7, "LDA": -0.2, "HSE06": -4.3, "methods_agree_on_the_sign": "no", "note": "In at least one method the other case's tetragonal cell is far from its pure phase."}, "the monoclinic phase's mean static permittivity": {"r²SCAN+rVV10": 0.9, "r²SCAN": 1.6, "PBEsol": 1.4, "LDA": 1.0, "HSE06": 1.2, "methods_agree_on_the_sign": "yes"}}, "r²SCAN+rVV10_structure_of_the_polar_phase": {"cell_A": [[10.62, 0.0, 0.0], [0.0, 10.281, 0.0], [0.0, 0.0, 10.34]], "fractional_positions": {"La": "0.9944 0.0062 0.9900; 0.7442 0.7533 0.4847; 0.7566 0.4904 0.7529; 0.2494 0.0054 0.2551", "Zr": "0.9902 0.9862 0.5079; 0.0195 0.7541 0.7508; 0.0104 0.7595 0.2406; 0.9878 0.4952 0.0006; 0.9855 0.4845 0.5017; 0.0134 0.2643 0.7622; 0.0194 0.2822 0.2521; 0.7624 0.9875 0.7397; 0.7420 0.9934 0.2349; 0.7327 0.7577 0.9985; 0.7656 0.4928 0.2472; 0.7318 0.2557 0.0083; 0.7351 0.2532 0.4999; 0.4840 0.9877 0.9984; 0.4816 0.9844 0.5048; 0.5162 0.7594 0.7540; 0.5060 0.7563 0.2442; 0.4839 0.4901 0.9991; 0.4868 0.4887 0.5047; 0.5155 0.2481 0.7495; 0.5191 0.2605 0.2550; 0.2661 0.9848 0.7567; 0.2374 0.7527 0.0002; 0.2342 0.7521 0.4993; 0.2682 0.4893 0.7513; 0.2696 0.4991 0.2525; 0.2409 0.2633 0.0041; 0.2505 0.2621 0.5000", "O": "0.8603 0.8599 0.8664; 0.8946 0.8524 0.6240; 0.8744 0.9151 0.3592; 0.8691 0.8482 0.1256; 0.9448 0.5934 0.8287; 0.8209 0.5581 0.5483; 0.9284 0.5982 0.3227; 0.8132 0.5849 0.0599; 0.8814 0.3312 0.8905; 0.8969 0.3341 0.6204; 0.8694 0.3493 0.3734; 0.8903 0.3687 0.1306; 0.9456 0.0830 0.7603; 0.8206 0.0851 0.5501; 0.8344 0.1178 0.1105; 0.6141 0.9011 0.8728; 0.6254 0.8929 0.6260; 0.6001 0.9006 0.3622; 0.6269 0.8883 0.1174; 0.6785 0.6777 0.8244; 0.5651 0.6421 0.5873; 0.6770 0.6601 0.2869; 0.5602 0.6575 0.0603; 0.6047 0.3712 0.8857; 0.6245 0.3725 0.6184; 0.6180 0.3956 0.3735; 0.6370 0.3903 0.1268; 0.6937 0.1495 0.8343; 0.5727 0.1422 0.5837; 0.6825 0.1590 0.3288; 0.5817 0.1429 0.0921; 0.3695 0.8519 0.8769; 0.3798 0.8556 0.6293; 0.3664 0.8477 0.3836; 0.3834 0.8552 0.1206; 0.4345 0.5829 0.8213; 0.3137 0.5817 0.5702; 0.4344 0.5906 0.3251; 0.3183 0.5878 0.0745; 0.3626 0.3518 0.8736; 0.3870 0.3512 0.6260; 0.3658 0.3606 0.3748; 0.3888 0.3551 0.1270; 0.4308 0.0861 0.8184; 0.3027 0.0939 0.5837; 0.4221 0.1173 0.3519; 0.3336 0.1011 0.0581; 0.1283 0.8776 0.8667; 0.1370 0.8937 0.6226; 0.1013 0.8713 0.3843; 0.1316 0.8747 0.1214; 0.1897 0.6508 0.8239; 0.0695 0.6457 0.5806; 0.1826 0.6555 0.3225; 0.0696 0.6522 0.0752; 0.1220 0.3952 0.8795; 0.1384 0.3631 0.6278; 0.1270 0.3955 0.3740; 0.1350 0.3976 0.1284; 0.1679 0.1460 0.8482; 0.0906 0.1463 0.4157; 0.1045 0.1545 0.1340"}}, "notes_on_the_results": {"doubts": ["In every method the tetragonal cell has distorted with the cell's own period, and only 19 to 38% of the Hf and Zr that could have eight bonds keep them. That can halve its permittivity.", "The methods disagree widely on the tetragonal phase's mean static permittivity: from 32.4 to 74.1.", "Of two searches for the stress-free monoclinic phase, before any neutral vacancy was added, the less distorted cell was kept, which lay 19% of the way to another phase or variant. The other, at 39%, was 2 meV per formula unit lower in r²SCAN+rVV10."]}, "run_times": ["one phase's search with PET-MAD, and its r²SCAN+rVV10 relaxations in our DFT code, 3 runs (94 atoms): 1,499 to 2,274 s each on 4 vCPUs (AMD EPYC).", "one phase's search with PET-MAD, and its r²SCAN+rVV10 relaxations in our DFT code, 3 runs (94 atoms): 3,532 to 5,050 s each on 8 vCPUs (AMD EPYC).", "r²SCAN+rVV10 relaxations and responses to fields and strains, for 3 phases, in our DFT code (94 atoms): 2,728 s on 16 vCPUs (AMD EPYC).", "the phases relaxed again in r²SCAN, in our DFT code, with steps from PET-MAD (94 atoms): 282 s on 8 vCPUs (Intel Xeon).", "r²SCAN relaxations and responses to fields and strains, for 3 phases, in our DFT code (94 atoms): 2,269 s on 16 vCPUs (AMD EPYC).", "the phases relaxed again in PBEsol, in our DFT code, with steps from PET-MAD (94 atoms): 296 s on 8 vCPUs (Intel Xeon).", "PBEsol relaxations and responses to fields and strains, for 3 phases, in our DFT code (94 atoms): 2,309 s on 16 vCPUs (Intel Xeon Platinum 8488C).", "the phases relaxed again in LDA, in our DFT code, with steps from PET-MAD (94 atoms): 266 s on 8 vCPUs (Intel Xeon).", "LDA relaxations and responses to fields and strains, for 3 phases, in our DFT code (94 atoms): 1,159 s on 16 vCPUs (Intel Xeon 6975P-C).", "HSE06 relaxations and responses to fields and strains, for 3 phases, in our DFT code (94 atoms): 393 s on one H100."]}